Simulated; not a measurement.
{"material": "amorphous Ta₀.₉Nb₀.₁O₂.₁₄N₀.₂₄ on monolayer WSe₂", "family": "amorphous insulators on monolayer channels", "design": {"channel": "WSe2", "host": "Ta", "guest": "Nb", "share": 0.1, "nitrogen": 0.1}, "what": "one periodic stack of amorphous Ta₀.₉Nb₀.₁O₂.₁₄N₀.₂₄ and monolayer WSe₂, with two interfaces", "formula": "Nb4Ta31W12H8N9O78Se24", "method": "A stack is periodic, with one perfect trigonal prismatic sheet of 12 formula units between the two faces of a film of the insulator. The film was melted and quenched alone by the learned potential PET-MAD, with every mass set to 25 u, and four hydrogens on each face, which extra anions balance (two H₂O in an oxide). Restraints kept it within 21 Å, the anions apart, and each hydrogen on an anion near its face. That potential, with D3's dispersion, laid the sheet on the film and set the stack's height. Then r²SCAN+rVV10 relaxed its atoms for up to about eight steps at Γ, and r²SCAN at one other k-point lined up the sheet and the film's middle by the potentials at their atoms. The insulator's edges are medians over 6 cells of the glass alone, which PET-MAD quenched and r²SCAN relaxed. They are from PBE0 with 1/ε∞ of exact exchange, in one snapshot of PET-MAD's zero-point and 300 K vibrations. The sheet is cut from the 2H crystal, as r²SCAN+rVV10 relaxes that. Its edges are the free sheet's in HSE06, each moved as spin–orbit coupling moves r²SCAN's. The code is our DFT code, but for the crystal, the spin–orbit shifts and the glass's ε∞, which are VASP's.", "check_against_measurements": {"summary": "This method failed its check, against 20 barriers for holes by photoemission on MoS₂ and WS₂ of one or more layers. A change of insulator was 1.31 eV off (root mean square), where 0.5 was allowed and predicting no change gives 1.28. The values were 1.0 eV off, and the worst, one each of TiO₂ and ZnO, 2.5 eV. Three changes of channel on silica were 0.95 eV off, against 0.57. Six conduction edges by internal photoemission were from 0.4 eV too low to 1.4 eV too high. These figures are from before hydrogen was tethered to the anions in the melt. The channel's gap, which the barrier for electrons subtracts, is unchecked, as are the density, the permittivity and the bonds.", "properties": {}}, "caveats": ["The barriers rest on the dipoles of the film's faces, which the potential and the assumed amount of hydrogen set, and the standard errors leave that out. The potential feels no long-range field, and nothing keeps a film unpolarised. So a stack's barriers are for the film's middle, between faces whose own can differ by 2 eV. An insulator that is grown on a sheet may meet it quite differently, and its screening of the sheet's gap isn't included.", "A stack has a gap if r²SCAN gives it over 0.3 eV at its one k-point. The others are averaged in, and the mean is unsound if they are the majority.", "By our own rule, a cell is partly crystallised if its cations' strongest Bragg peak is over half a perfect crystal's. Glassy ones have 0.15 to 0.4 of it, and some lie between.", "The hybrid's gaps of these glasses can miss those of real films by about 2 eV either way. Silica's is 9.9 eV against a measured 8.9 (Afanas'ev and Stesmans, 2000).", "The quick quench leaves defects in some films, such as molecules of water, or silicon with under four anions."], "this_stack": {"electron_barrier_ev": -0.267, "hole_barrier_ev": 3.082, "r2scan_gap_at_one_k_point_ev": 1.371}, "mean_of_all_stacks": {"electron_barrier_ev": 0.077, "hole_barrier_ev": 2.743, "percent_with_a_gap": 87.5}, "partly_crystallised": false, "strongest_bragg_peak_of_the_cations": 0.227, "closest_pair_across_without_hydrogen": {"atoms": "Se–O", "angstrom": 3.02}, "hydrogens_on_no_anion": 0, "oxygens_with_two_or_more_hydrogens": 0, "quench_ps": 14.4, "structure_from_learned_potential": {"lattice_angstrom": [[11.424, 0.0, 0.0], [-5.712, 9.894, 0.0], [0.0, 0.0, 26.514]], "sites_fractional": [["W", 0.1704, 0.6615, 0.0656], ["Se", 0.8367, 0.3281, 0.0028], ["Se", 0.837, 0.3281, 0.1285], ["W", 0.3371, 0.9948, 0.0662], ["Se", 0.0043, 0.6621, 0.0035], ["Se", 0.0041, 0.6609, 0.1287], ["W", 0.1697, 0.1612, 0.0668], ["Se", 0.838, 0.8282, 0.0032], ["Se", 0.8365, 0.8281, 0.1288], ["W", 0.3367, 0.4952, 0.0658], ["Se", 0.0049, 0.1615, 0.0032], ["Se", 0.0031, 0.1621, 0.129], ["W", 0.5036, 0.8285, 0.0652], ["Se", 0.1704, 0.4945, 0.0026], ["Se", 0.169, 0.4945, 0.1277], ["W", 0.5029, 0.3277, 0.0663], ["Se", 0.1702, 0.9948, 0.0041], ["Se", 0.1704, 0.9945, 0.1292], ["W", 0.6704, 0.6621, 0.0655], ["Se", 0.3361, 0.3272, 0.0046], ["Se", 0.3369, 0.3294, 0.1291], ["W", 0.838, 0.9954, 0.0658], ["Se", 0.5036, 0.6609, 0.0027], ["Se", 0.5034, 0.6628, 0.1276], ["W", 0.6705, 0.1621, 0.0657], ["Se", 0.337, 0.8289, 0.0029], ["Se", 0.3372, 0.8276, 0.1284], ["W", 0.838, 0.4949, 0.0657], ["Se", 0.5031, 0.1617, 0.0034], ["Se", 0.5039, 0.1618, 0.1285], ["W", 0.0038, 0.8279, 0.0665], ["Se", 0.6696, 0.494, 0.0034], ["Se", 0.6713, 0.4953, 0.1278], ["W", 0.0028, 0.3276, 0.0655], ["Se", 0.6713, 0.9956, 0.0029], ["Se", 0.6706, 0.9948, 0.1279], ["O", 0.8182, 0.3405, 0.5024], ["O", 0.7436, 0.3482, 0.6876], ["O", 0.0654, 0.9113, 0.3239], ["Ta", 0.9854, 0.3832, 0.5336], ["O", 0.3037, 0.7052, 0.5238], ["Ta", 0.0761, 0.7667, 0.7014], ["O", 0.6725, 0.0541, 0.5762], ["Ta", 0.4723, 0.0406, 0.296], ["O", 0.308, 0.5204, 0.2272], ["O", 0.8586, 0.6299, 0.8981], ["O", 0.8786, 0.3156, 0.6016], ["Ta", 0.3247, 0.9819, 0.4965], ["O", 0.7452, 0.4192, 0.413], ["O", 0.3055, 0.4659, 0.6723], ["O", 0.6489, 0.324, 0.5877], ["Ta", 0.5469, 0.1141, 0.5774], ["Ta", 0.7457, 0.5207, 0.7142], ["Nb", 0.4255, 0.7488, 0.4694], ["Ta", 0.6281, 0.6308, 0.2979], ["Ta", 0.2568, 0.3924, 0.7395], ["N", 0.3051, 0.2782, 0.4953], ["O", 0.6126, 0.4309, 0.5051], ["Ta", 0.6526, 0.8231, 0.5686], ["Ta", 0.6442, 0.3883, 0.3524], ["O", 0.8205, 0.9458, 0.5997], ["Ta", 0.9752, 0.493, 0.3034], ["Ta", 0.3116, 0.2248, 0.4249], ["N", 0.5201, 0.7018, 0.3193], ["O", 0.5499, 0.0371, 0.2329], ["N", 0.5012, 0.1531, 0.5101], ["O", 0.1736, 0.7059, 0.7419], ["Nb", 0.3186, 0.1192, 0.7479], ["O", 0.5386, 0.9568, 0.7261], ["O", 0.3797, 0.9492, 0.5696], ["O", 0.6067, 0.0998, 0.8421], ["O", 0.6521, 0.0587, 0.3279], ["N", 0.7584, 0.1595, 0.7629], ["O", 0.9649, 0.3965, 0.3702], ["O", 0.5634, 0.569, 0.2306], ["O", 0.9702, 0.6352, 0.2618], ["O", 0.1357, 0.799, 0.6341], ["O", 0.6515, 0.4225, 0.7696], ["O", 0.508, 0.7239, 0.6109], ["O", 0.8193, 0.5762, 0.5702], ["O", 0.2621, 0.1181, 0.8119], ["Ta", 0.8705, 0.132, 0.6065], ["O", 0.8792, 0.1219, 0.4069], ["Ta", 0.6227, 0.1528, 0.7049], ["N", 0.5072, 0.1721, 0.7565], ["O", 0.4982, 0.3016, 0.4167], ["O", 0.2009, 0.5552, 0.3162], ["O", 0.9602, 0.8369, 0.7158], ["Ta", 0.3526, 0.2922, 0.8596], ["N", 0.0124, 0.3894, 0.2534], ["O", 0.3827, 0.8952, 0.4557], ["O", 0.3083, 0.5737, 0.7627], ["O", 0.9104, 0.6112, 0.7579], ["O", 0.5077, 0.1138, 0.6487], ["O", 0.2609, 0.6576, 0.6225], ["O", 0.2807, 0.2433, 0.7145], ["O", 0.4141, 0.8379, 0.8128], ["Ta", 0.2666, 0.4138, 0.4892], ["O", 0.2256, 0.9503, 0.7195], ["O", 0.5701, 0.863, 0.4109], ["Ta", 0.9398, 0.7297, 0.3149], ["O", 0.8057, 0.7657, 0.2763], ["O", 0.0715, 0.3175, 0.7497], ["O", 0.9244, 0.5909, 0.6688], ["O", 0.9622, 0.2021, 0.5449], ["O", 0.5276, 0.4436, 0.3233], ["Ta", 0.181, 0.7297, 0.5746], ["N", 0.5177, 0.294, 0.8646], ["Ta", 0.6864, 0.0415, 0.3937], ["Ta", 0.8233, 0.8238, 0.7636], ["O", 0.0117, 0.6414, 0.3535], ["Ta", 0.8383, 0.4617, 0.6144], ["O", 0.6923, 0.8723, 0.7948], ["Ta", 0.1733, 0.3992, 0.2725], ["Ta", 0.2562, 0.678, 0.8006], ["O", 0.225, 0.2603, 0.2608], ["O", 0.7824, 0.4022, 0.3078], ["Ta", 0.3364, 0.5483, 0.61], ["O", 0.6792, 0.6834, 0.5527], ["O", 0.0921, 0.6657, 0.837], ["Ta", 0.9101, 0.6052, 0.832], ["O", 0.2005, 0.4388, 0.5581], ["Ta", 0.6527, 0.3089, 0.4699], ["O", 0.0027, 0.1934, 0.657], ["O", 0.2379, 0.1601, 0.3581], ["O", 0.249, 0.0458, 0.4477], ["O", 0.2298, 0.3504, 0.4163], ["O", 0.0897, 0.276, 0.3341], ["O", 0.2487, 0.5738, 0.8612], ["Ta", 0.9043, 0.1659, 0.7239], ["Nb", 0.368, 0.7079, 0.3434], ["O", 0.7577, 0.6107, 0.3472], ["O", 0.762, 0.1146, 0.6693], ["Nb", 0.0329, 0.2972, 0.3955], ["O", 0.0764, 0.3896, 0.4699], ["Ta", 0.6291, 0.2727, 0.8198], ["O", 0.214, 0.165, 0.9039], ["O", 0.5959, 0.8542, 0.5072], ["N", 0.0243, 0.5508, 0.5677], ["O", 0.8788, 0.7679, 0.8188], ["O", 0.0329, 0.0195, 0.2441], ["O", 0.7003, 0.6647, 0.7309], ["O", 0.3802, 0.4455, 0.8962], ["N", 0.3761, 0.8706, 0.3268], ["O", 0.3192, 0.654, 0.4122], ["Ta", 0.1841, 0.0921, 0.2907], ["O", 0.8147, 0.4149, 0.8374], ["Ta", 0.6041, 0.975, 0.7915], ["O", 0.428, 0.5786, 0.4836], ["O", 0.6674, 0.5068, 0.6476], ["O", 0.535, 0.2039, 0.3331], ["O", 0.3222, 0.0587, 0.269], ["O", 0.9132, 0.0208, 0.7469], ["O", 0.6438, 0.1501, 0.4298], ["O", 0.3389, 0.3767, 0.7985], ["O", 0.448, 0.4729, 0.5845], ["Ta", 0.6212, 0.4943, 0.5712], ["O", 0.1576, 0.84, 0.5245], ["H", 0.3985, 0.5321, 0.2239], ["H", 0.9503, 0.9347, 0.2501], ["H", 0.6353, 0.0398, 0.232], ["H", 0.6104, 0.5438, 0.2065], ["H", 0.1683, 0.0719, 0.8936], ["H", 0.8395, 0.6995, 0.908], ["H", 0.3408, 0.5013, 0.8861], ["H", 0.1912, 0.5688, 0.8886]]}, "structure_after_r2scan": {"lattice_angstrom": [[11.424, 0.0, 0.0], [-5.712, 9.894, 0.0], [0.0, 0.0, 26.514]], "sites_fractional": [["W", 0.1779, 0.6537, 0.0644], ["Se", 0.8436, 0.3198, 0.001], ["Se", 0.8444, 0.3197, 0.1276], ["W", 0.3445, 0.9864, 0.0648], ["Se", 0.0122, 0.6534, 0.0017], ["Se", 0.0116, 0.6525, 0.1279], ["W", 0.1774, 0.153, 0.0652], ["Se", 0.845, 0.8201, 0.0018], ["Se", 0.8438, 0.8195, 0.1278], ["W", 0.3443, 0.4866, 0.0643], ["Se", 0.0117, 0.1528, 0.0015], ["Se", 0.0106, 0.1538, 0.1279], ["W", 0.5105, 0.82, 0.0639], ["Se", 0.1773, 0.4863, 0.0012], ["Se", 0.1759, 0.4856, 0.1265], ["W", 0.5103, 0.3192, 0.0649], ["Se", 0.1771, 0.986, 0.0023], ["Se", 0.1777, 0.9859, 0.1282], ["W", 0.6773, 0.6536, 0.0642], ["Se", 0.3442, 0.3188, 0.0027], ["Se", 0.3443, 0.3206, 0.1282], ["W", 0.8452, 0.987, 0.0646], ["Se", 0.5106, 0.6531, 0.001], ["Se", 0.5104, 0.6543, 0.1266], ["W", 0.6773, 0.154, 0.0644], ["Se", 0.3441, 0.8204, 0.0012], ["Se", 0.3445, 0.8196, 0.1277], ["W", 0.8457, 0.4866, 0.0643], ["Se", 0.5101, 0.1532, 0.0014], ["Se", 0.5106, 0.1533, 0.1276], ["W", 0.0109, 0.8188, 0.065], ["Se", 0.677, 0.4856, 0.0017], ["Se", 0.6789, 0.4869, 0.1268], ["W", 0.0096, 0.3188, 0.0641], ["Se", 0.6783, 0.9873, 0.0015], ["Se", 0.6778, 0.9866, 0.1268], ["O", 0.8123, 0.344, 0.5027], ["O", 0.7385, 0.3517, 0.6877], ["O", 0.0785, 0.9115, 0.3244], ["Ta", 0.9793, 0.3834, 0.5326], ["O", 0.2969, 0.71, 0.5264], ["Ta", 0.0695, 0.7699, 0.703], ["O", 0.6654, 0.0552, 0.5763], ["Ta", 0.4725, 0.0328, 0.294], ["O", 0.3199, 0.5196, 0.2256], ["O", 0.8683, 0.6492, 0.8996], ["O", 0.8675, 0.3156, 0.6013], ["Ta", 0.3159, 0.9831, 0.4989], ["O", 0.738, 0.4126, 0.4106], ["O", 0.2996, 0.4718, 0.6719], ["O", 0.6419, 0.3281, 0.588], ["Ta", 0.5433, 0.1202, 0.5779], ["Ta", 0.7457, 0.5283, 0.7149], ["Nb", 0.4182, 0.7523, 0.4711], ["Ta", 0.6484, 0.6393, 0.2962], ["Ta", 0.2524, 0.3985, 0.7396], ["N", 0.3034, 0.2887, 0.4967], ["O", 0.6121, 0.4362, 0.5041], ["Ta", 0.6502, 0.8305, 0.5665], ["Ta", 0.6301, 0.3735, 0.3507], ["O", 0.8153, 0.9498, 0.6001], ["Ta", 0.9515, 0.4803, 0.3004], ["Ta", 0.3058, 0.2252, 0.427], ["N", 0.5601, 0.7265, 0.3205], ["O", 0.5574, 0.0431, 0.2324], ["N", 0.4959, 0.1565, 0.5105], ["O", 0.1686, 0.7083, 0.7417], ["Nb", 0.3128, 0.125, 0.7488], ["O", 0.5339, 0.9637, 0.7277], ["O", 0.3745, 0.9583, 0.5713], ["O", 0.6005, 0.1064, 0.8433], ["O", 0.6526, 0.0649, 0.3311], ["N", 0.7545, 0.1655, 0.7643], ["O", 0.9582, 0.3878, 0.3663], ["O", 0.5801, 0.5728, 0.23], ["O", 0.9502, 0.6226, 0.2576], ["O", 0.1281, 0.8006, 0.6357], ["O", 0.6503, 0.4264, 0.7693], ["O", 0.5042, 0.7312, 0.6078], ["O", 0.8181, 0.5793, 0.5692], ["O", 0.2529, 0.1251, 0.8116], ["Ta", 0.8643, 0.1352, 0.6077], ["O", 0.874, 0.1176, 0.4076], ["Ta", 0.6172, 0.1586, 0.7056], ["N", 0.5026, 0.1772, 0.7575], ["O", 0.4921, 0.2992, 0.4179], ["O", 0.267, 0.5422, 0.3271], ["O", 0.9448, 0.8317, 0.7146], ["Ta", 0.3432, 0.2954, 0.8612], ["N", 0.038, 0.4117, 0.2588], ["O", 0.3744, 0.8981, 0.4571], ["O", 0.3057, 0.5802, 0.7628], ["O", 0.9087, 0.6164, 0.7589], ["O", 0.5036, 0.1194, 0.6495], ["O", 0.2595, 0.6633, 0.6243], ["O", 0.2804, 0.2513, 0.7146], ["O", 0.4077, 0.8427, 0.8139], ["Ta", 0.2619, 0.4213, 0.4884], ["O", 0.2115, 0.9531, 0.7226], ["O", 0.5522, 0.8548, 0.4077], ["Ta", 0.9501, 0.7319, 0.3118], ["O", 0.8254, 0.7781, 0.2752], ["O", 0.0672, 0.3224, 0.7497], ["O", 0.9219, 0.59, 0.6702], ["O", 0.9573, 0.2055, 0.546], ["O", 0.5338, 0.4514, 0.3241], ["Ta", 0.1735, 0.7288, 0.5768], ["N", 0.5115, 0.3015, 0.8645], ["Ta", 0.6823, 0.0394, 0.3956], ["Ta", 0.81, 0.8243, 0.7632], ["O", 0.0255, 0.6351, 0.3459], ["Ta", 0.8328, 0.4647, 0.6151], ["O", 0.6836, 0.8769, 0.7954], ["Ta", 0.1979, 0.4099, 0.2759], ["Ta", 0.2512, 0.6823, 0.8011], ["O", 0.2478, 0.2699, 0.2658], ["O", 0.7586, 0.3793, 0.3025], ["Ta", 0.3335, 0.5533, 0.6094], ["O", 0.6778, 0.6902, 0.5513], ["O", 0.0885, 0.6738, 0.8366], ["Ta", 0.9063, 0.6144, 0.834], ["O", 0.1972, 0.4427, 0.5582], ["Ta", 0.6468, 0.3097, 0.4689], ["O", 0.9973, 0.1969, 0.6576], ["O", 0.24, 0.1583, 0.3606], ["O", 0.2355, 0.0478, 0.4527], ["O", 0.2236, 0.3476, 0.4165], ["O", 0.0785, 0.2581, 0.332], ["O", 0.2383, 0.5734, 0.8603], ["Ta", 0.899, 0.1701, 0.7247], ["Nb", 0.4065, 0.7206, 0.3489], ["O", 0.7734, 0.613, 0.3442], ["O", 0.7558, 0.1178, 0.6707], ["Nb", 0.0288, 0.2907, 0.3917], ["O", 0.0692, 0.3912, 0.4699], ["Ta", 0.6247, 0.2794, 0.8213], ["O", 0.2063, 0.1664, 0.9045], ["O", 0.598, 0.8625, 0.5039], ["N", 0.0196, 0.5495, 0.5699], ["O", 0.8688, 0.7706, 0.8177], ["O", 0.0407, 0.0306, 0.2474], ["O", 0.687, 0.6625, 0.7321], ["O", 0.3681, 0.4486, 0.8959], ["N", 0.3813, 0.8575, 0.3212], ["O", 0.3181, 0.6507, 0.4165], ["Ta", 0.1924, 0.0951, 0.292], ["O", 0.8078, 0.4241, 0.8395], ["Ta", 0.5968, 0.9807, 0.7932], ["O", 0.4253, 0.5856, 0.4899], ["O", 0.6735, 0.5152, 0.6465], ["O", 0.5185, 0.1899, 0.3361], ["O", 0.3238, 0.0537, 0.2686], ["O", 0.9047, 0.0217, 0.7457], ["O", 0.6389, 0.1469, 0.432], ["O", 0.3275, 0.3786, 0.7996], ["O", 0.4513, 0.4811, 0.5883], ["Ta", 0.6213, 0.5026, 0.5699], ["O", 0.1509, 0.8399, 0.5272], ["H", 0.4098, 0.5315, 0.22], ["H", 0.9552, 0.9471, 0.253], ["H", 0.6135, 0.0082, 0.22], ["H", 0.6211, 0.5396, 0.2061], ["H", 0.1608, 0.0708, 0.8974], ["H", 0.8431, 0.7108, 0.9143], ["H", 0.3325, 0.5072, 0.8849], ["H", 0.1784, 0.5631, 0.8877]]}, "definitions": "The barrier for holes is the channel's valence edge less the insulator's, and that for electrons is the insulator's conduction edge less the channel's. By our own rule, the glass's valence edge passes over one filled level for every 20 anions, which in oxides usually puts it 0.2 to 0.7 eV under the highest, and with nitrogen can put it further. Its conduction edge passes over up to as many empty levels that are spread over fewer than ten atoms.", "run_times": ["r²SCAN and HSE06 on the channel in our DFT code, 2 runs (3 to 12 atoms): 24 to 45 s each on 16 vCPUs (AMD EPYC, Intel Xeon).", "melt, quench and vibrations of the glass with PET-MAD, 6 runs (98 atoms): 1,876 to 2,404 s each on 4 vCPUs (AMD EPYC).", "r²SCAN relaxation of the glass in our DFT code, 6 runs (98 atoms): 237 to 510 s each on 16 vCPUs (AMD EPYC, Intel Xeon).", "levels of the glass in our DFT code, once with HSE06 and twice with dielectric-dependent PBE0, 6 runs (98 atoms): 251 to 741 s each on 16 vCPUs (AMD EPYC, Intel Xeon).", "melt and quench of the film with PET-MAD, 16 runs (130 atoms): 997 to 2,521 s each on 4 vCPUs (AMD EPYC, Intel Xeon).", "relaxation of the sheet on the film with PET-MAD and D3, 16 runs (166 atoms): 310 to 931 s each on 4 vCPUs (AMD EPYC, Intel Xeon).", "r²SCAN+rVV10 relaxation of the stack in our DFT code, 16 runs (166 atoms): 125 to 437 s each on 16 vCPUs (AMD EPYC, Intel Xeon)."]}